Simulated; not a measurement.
{"material": "I4/mcm Hf₂Si(101) on Pm-3m TmMg(100)", "family": "joints between two conductors", "design": {"substrate": "TmMg", "film": "Hf2Si", "fit": 1}, "method": "One abrupt interface between two stoichiometric slabs in vacuum, at 0 K, with the film strained to the substrate. Indices are on the axes of each space group's standard setting. Each crystal was relaxed beforehand in r²SCAN+rVV10 in VASP. The learned potential PET-MAD ranked its faces and endings, and with D3 chose the arrangement, and but for magnetic metals and some other magnets set the film's thinning and inner displacements and each slab's far face, which DFT holds as they are. r²SCAN+rVV10 in our DFT code (PAW, 480 eV, dipole correction) relaxed up to 6 Å on each side of the interface, and the same atoms of each slab alone, for up to three pairs of endings. The values are those of the pair with the highest work of separation less the cost of its two cuts, which is the potential's less what the bare slabs gain in DFT.", "check_against_measurements": {"summary": "The works were compared with published values for 30 pairs. The 6 pairs of solid elements, whose values rest on estimated surface energies, were 0.27 J/m² off (root mean square), but the 24 of a metal on a carbide, nitride or boride, mostly measured as liquid drops and then raised by 28% (the median by which the solid metals' calculated surface energies exceed their liquids' measured surface tensions), were 1.3 J/m² too high on average, and their differences hardly beat predicting none (1.15 against 1.26 J/m²). The work functions of 41 faces, nearly all of elements, were 0.31 eV off, and 0.11 eV too low on average. Works between other compounds, and the distance, are unchecked. About a fifth of the library was added after this comparison: most of its magnets, ordered alloys and semimetals, every crystal of over 24 atoms, and those with Pr, Nd or a noble gas.", "properties": {"work of separation": {"bar": "missed, with an error in a change of 1.18 J/m², against a bar of 0.45 and 1.44 for predicting no change", "least_change_taken_as_resolved": "1.45 J/m²"}, "contact potential": {"bar": "missed, with an error in a change of 0.41 eV, against a bar of 0.30 and 0.82 for predicting no change", "least_change_taken_as_resolved": "0.45 eV"}}}, "known_limit": "Where our DFT code holds a lanthanide's 4f shell in the core, it uses pslibrary's PAW files with an added f projector. That projector was set by agreement with VASP, so a repeat in VASP isn't wholly independent.", "warnings": ["The 4f electrons of Tm are held in the core, as for a trivalent atom, by pslibrary's PAW files with an added f projector that was set by agreement with VASP.", "Nothing tests how far the two crystals would react in time, or whether this interface could be grown. Other faces, endings or oxygen contents can give very different values."], "caution": "Some of these results are doubtful; see the notes after them.", "substrate": {"formula": "TmMg", "space_group": "Pm-3m", "lattice_lengths_A": [3.736, 3.736, 3.736], "face": "(100)", "cells_in_the_ending": 1, "outer_planes_before_relaxing": "Tm, Mg at 1.9 Å", "on_the_relaxed_bare_face": "each element's outermost atom lies at a depth of 0.0 Å for Tm and 1.8 Å for Mg", "bare_work_function_eV": 3.14}, "film": {"formula": "Hf2Si", "space_group": "I4/mcm", "lattice_lengths_A": [6.538, 6.538, 5.157], "face": "(101)", "cells_in_the_ending": 1, "outer_planes_before_relaxing": "Hf, Si at 0.4 Å, Hf at 0.8 Å, Hf at 2.0 Å", "on_the_relaxed_bare_face": "each element's outermost atom lies at a depth of 0.0 Å for Hf and 0.2 Å for Si", "note": "The lattice lengths are the unstrained crystal's, and the bare levels the strained film's.", "bare_work_function_eV": 3.48}, "fit": "4 cells of Hf₂Si(101) on 8 of TmMg(100), with [1-1-1] along [011], in 111.7 Å² and 136 atoms; the film is strained by +2.9% and −0.3% in the plane and −0.4% along its normal", "values": {"work_of_separation_J_per_m2": 2.73, "shortest_distance_across_A": 2.77, "contact_potential_eV": 0.34}, "standard_errors": {}, "definitions": {"work_of_separation_J_per_m2": "The energy to part the interface into two relaxed slabs, with the film still strained.", "shortest_distance_across_A": "The shortest distance between an atom of the substrate and one of the film.", "contact_potential_eV": "The film's work function less the substrate's, on the bare faces that join."}, "search": ["the learned potential PET-MAD, with D3's dispersion, relaxed 32 placings of 2 pairs of endings, and has a work of separation of 2.75 J/m² for this one", "TmMg ends, before relaxing and in one cell of its face, in Tm, Mg at 1.9 Å", "Hf₂Si ends, before relaxing and in one cell of its face, in Hf, Si at 0.4 Å, Hf at 0.8 Å, Hf at 2.0 Å", "the potential has no spin, and was given Y in place of Tm"], "other_endings": ["in the same DFT with TmMg ending in Mg, Tm at 1.9 Å, which ranks 0.54 J/m² behind: contact potential −0.08 eV and work of separation 2.21 J/m², with a bare work function of 3.56 eV for TmMg and Si–Mg nearest across (its joined cell's furthest atom, of Mg, moved 2.29 Å; less sure, for a rearranged joined cell)"], "bonding": "shortest distance across 2.77 Å (Si–Tm, the film's atom first); contacts within 1.17 times their covalent radii and 0.7 Å of both atoms' shortest: Si–Tm 7.2 per nm² at 2.77–3.09 Å, Hf–Mg 0.9 per nm² at 2.99 Å, Hf–Tm 21.5 per nm² at 3.04–3.72 Å", "structure": {"cell_A": [[3.736, 3.736, 0.0], [-14.944, 14.944, 0.0], [0.0, 0.0, 40.32]], "symbols": "Mg Tm Mg Tm Mg Tm Mg Tm Mg Tm Mg Tm Mg Tm Mg Tm Mg Tm Mg Tm Mg Tm Mg Tm Mg Tm Mg Tm Mg Tm Mg Tm Mg Tm Mg Tm Mg Tm Mg Tm Mg Tm Mg Tm Mg Tm Mg Tm Mg Tm Mg Tm Mg Tm Mg Tm Mg Tm Mg Tm Mg Tm Mg Tm Hf Si Hf Hf Si Hf Hf Si Hf Hf Si Hf Hf Si Hf Hf Si Hf Hf Si Hf Hf Si Hf Hf Si Hf Hf Si Hf Hf Si Hf Hf Si Hf Hf Si Hf Hf Si Hf Hf Si Hf Hf Si Hf Hf Si Hf Hf Si Hf Hf Si Hf Hf Si Hf Hf Si Hf Hf Si Hf Hf Si Hf Hf Si Hf", "substrate_atoms": 64, "positions_from_the_learned_potential_A": [[-9.34, 13.08, 7.0], [-7.47, 14.94, 9.0], [-9.34, 13.08, 10.95], [-11.21, 11.21, 12.86], [-9.34, 13.08, 14.72], [-7.54, 14.93, 16.65], [-9.28, 12.91, 18.36], [-8.84, 13.48, 21.31], [-13.08, 13.08, 7.0], [-11.21, 14.94, 9.0], [-13.07, 13.08, 10.95], [-11.21, 14.94, 12.86], [-13.08, 13.08, 14.72], [-11.22, 14.93, 16.77], [-11.28, 16.21, 19.93], [-12.03, 13.0, 20.2], [-5.6, 9.34, 7.0], [-3.74, 11.21, 9.0], [-5.6, 9.34, 10.95], [-7.47, 7.47, 12.86], [-5.6, 9.34, 14.72], [-3.86, 11.15, 16.75], [-5.63, 9.06, 18.59], [-4.2, 10.69, 21.05], [-9.34, 9.34, 7.0], [-7.47, 11.21, 9.0], [-9.34, 9.34, 10.95], [-7.47, 11.21, 12.86], [-5.6, 13.08, 14.72], [-7.53, 11.04, 16.64], [-6.21, 12.83, 18.89], [-7.79, 10.47, 20.47], [-1.87, 5.6, 7.0], [-0.0, 7.47, 9.0], [-1.87, 5.6, 10.95], [-3.74, 3.74, 12.86], [-1.87, 5.6, 14.72], [-3.71, 3.81, 16.75], [-1.68, 5.56, 18.67], [-3.56, 3.84, 20.99], [-5.6, 5.6, 7.0], [-3.74, 7.47, 9.0], [-5.6, 5.6, 10.95], [-3.74, 7.47, 12.86], [-1.87, 9.34, 14.72], [-3.68, 7.45, 16.68], [-5.61, 5.69, 18.77], [-3.53, 7.38, 20.45], [1.87, 1.87, 7.0], [3.73, 3.74, 9.0], [-13.07, 16.81, 10.95], [0.0, 0.0, 12.86], [-13.08, 16.81, 14.72], [-14.86, 14.89, 16.73], [1.68, 2.08, 18.24], [0.67, 0.7, 20.96], [-1.87, 1.87, 7.0], [-0.0, 3.74, 9.0], [-1.87, 1.87, 10.95], [0.0, 3.74, 12.86], [1.87, 5.6, 14.72], [0.06, 3.93, 16.52], [-1.45, 2.28, 18.63], [0.72, 4.17, 20.42], [-12.51, 16.23, 33.32], [0.16, 5.48, 33.16], [-0.91, 0.92, 32.62], [0.51, 3.18, 31.47], [-11.71, 17.38, 31.04], [-2.71, 2.8, 30.68], [-0.82, 0.94, 29.43], [1.62, 2.25, 29.05], [-0.33, 4.3, 28.66], [-2.73, 2.8, 27.4], [-0.01, 2.02, 27.03], [2.42, 3.32, 26.64], [-0.38, 4.25, 25.42], [-1.69, 1.78, 25.02], [1.04, 1.05, 24.6], [2.37, 3.28, 23.31], [0.41, 5.33, 23.01], [-0.88, 2.87, 22.74], [-7.84, 13.43, 33.32], [-13.85, 13.89, 33.16], [-11.18, 13.06, 32.62], [-9.76, 15.32, 31.47], [-10.77, 10.84, 31.04], [-12.99, 14.95, 30.68], [-11.09, 13.08, 29.43], [-8.66, 14.39, 29.05], [-10.6, 16.44, 28.66], [-12.99, 14.95, 27.4], [-10.25, 14.22, 27.04], [-11.55, 11.79, 26.65], [-10.58, 16.46, 25.4], [-11.88, 14.03, 25.02], [-9.09, 13.35, 24.68], [-11.4, 11.87, 23.38], [-13.42, 13.76, 22.93], [-11.02, 15.16, 22.7], [-3.17, 10.63, 33.32], [-9.18, 11.08, 33.16], [-6.51, 10.26, 32.62], [-5.09, 12.52, 31.47], [-6.1, 8.04, 31.04], [-8.32, 12.15, 30.68], [-6.42, 10.28, 29.43], [-7.72, 7.85, 29.05], [-9.67, 9.9, 28.66], [-8.3, 12.16, 27.42], [-5.56, 11.41, 27.04], [-6.86, 8.99, 26.65], [-9.59, 9.97, 25.44], [-7.15, 11.26, 25.02], [-4.41, 10.52, 24.64], [-6.78, 9.08, 23.31], [-8.69, 11.13, 23.08], [-6.2, 12.45, 22.71], [-2.24, 4.09, 33.32], [-4.51, 8.28, 33.16], [-1.84, 7.46, 32.62], [-4.16, 5.98, 31.47], [-1.43, 5.24, 31.04], [-3.65, 9.34, 30.68], [-1.75, 7.48, 29.43], [-3.05, 5.05, 29.05], [-5.0, 7.1, 28.66], [-3.64, 9.35, 27.4], [-4.66, 4.84, 27.02], [-2.24, 6.15, 26.64], [-4.99, 7.11, 25.41], [-2.55, 8.38, 25.0], [-3.57, 3.88, 24.61], [-2.24, 6.15, 23.24], [-4.14, 8.27, 23.03], [-5.38, 5.78, 22.7]], "relaxed_positions_A": [[-9.34, 13.08, 7.0], [-7.47, 14.94, 9.0], [-9.34, 13.08, 10.95], [-11.21, 11.21, 12.86], [-9.34, 13.08, 14.72], [-7.53, 14.92, 16.61], [-9.29, 12.87, 18.3], [-8.85, 13.51, 21.24], [-13.08, 13.08, 7.0], [-11.21, 14.94, 9.0], [-13.07, 13.08, 10.95], [-11.21, 14.94, 12.86], [-13.08, 13.08, 14.72], [-11.23, 14.89, 16.72], [-11.22, 16.34, 19.82], [-12.0, 13.11, 20.17], [-5.6, 9.34, 7.0], [-3.74, 11.21, 9.0], [-5.6, 9.34, 10.95], [-7.47, 7.47, 12.86], [-5.6, 9.34, 14.72], [-3.85, 11.15, 16.69], [-5.62, 9.1, 18.51], [-4.23, 10.67, 21.01], [-9.34, 9.34, 7.0], [-7.47, 11.21, 9.0], [-9.34, 9.34, 10.95], [-7.47, 11.21, 12.86], [-5.6, 13.08, 14.72], [-7.52, 11.03, 16.58], [-6.17, 12.76, 18.81], [-7.79, 10.48, 20.4], [-1.87, 5.6, 7.0], [-0.0, 7.47, 9.0], [-1.87, 5.6, 10.95], [-3.74, 3.74, 12.86], [-1.87, 5.6, 14.72], [-3.7, 3.81, 16.7], [-1.68, 5.57, 18.64], [-3.62, 3.85, 20.95], [-5.6, 5.6, 7.0], [-3.74, 7.47, 9.0], [-5.6, 5.6, 10.95], [-3.74, 7.47, 12.86], [-1.87, 9.34, 14.72], [-3.67, 7.43, 16.65], [-5.6, 5.67, 18.71], [-3.55, 7.4, 20.38], [1.87, 1.87, 7.0], [3.73, 3.74, 9.0], [-13.07, 16.81, 10.95], [0.0, 0.0, 12.86], [-13.08, 16.81, 14.72], [-14.91, 14.86, 16.66], [1.64, 1.99, 18.15], [0.75, 0.82, 20.98], [-1.87, 1.87, 7.0], [-0.0, 3.74, 9.0], [-1.87, 1.87, 10.95], [0.0, 3.74, 12.86], [1.87, 5.6, 14.72], [0.05, 3.94, 16.48], [-1.41, 2.38, 18.65], [0.85, 4.18, 20.35], [-12.5, 16.27, 33.21], [0.17, 5.52, 33.05], [-0.9, 0.96, 32.51], [0.52, 3.21, 31.36], [-11.69, 17.42, 30.93], [-2.7, 2.84, 30.57], [-0.81, 0.97, 29.32], [1.63, 2.28, 28.94], [-0.32, 4.33, 28.55], [-2.72, 2.83, 27.27], [-0.01, 2.06, 26.91], [2.43, 3.36, 26.52], [-0.38, 4.27, 25.29], [-1.67, 1.81, 24.89], [1.06, 1.11, 24.5], [2.39, 3.33, 23.18], [0.42, 5.36, 22.89], [-0.89, 2.92, 22.58], [-7.83, 13.47, 33.21], [-13.84, 13.92, 33.05], [-11.17, 13.1, 32.51], [-9.75, 15.36, 31.36], [-10.76, 10.88, 30.93], [-12.98, 14.98, 30.57], [-11.08, 13.12, 29.32], [-8.64, 14.42, 28.94], [-10.59, 16.48, 28.55], [-12.98, 14.98, 27.28], [-10.25, 14.25, 26.92], [-11.54, 11.82, 26.54], [-10.57, 16.48, 25.27], [-11.87, 14.06, 24.9], [-9.09, 13.38, 24.55], [-11.43, 11.9, 23.26], [-13.42, 13.8, 22.83], [-11.0, 15.19, 22.57], [-3.16, 10.67, 33.21], [-9.17, 11.12, 33.05], [-6.5, 10.3, 32.51], [-5.08, 12.56, 31.36], [-6.09, 8.08, 30.93], [-8.31, 12.18, 30.57], [-6.41, 10.31, 29.32], [-7.71, 7.89, 28.94], [-9.66, 9.94, 28.55], [-8.29, 12.19, 27.29], [-5.56, 11.44, 26.92], [-6.86, 9.01, 26.54], [-9.6, 9.98, 25.3], [-7.16, 11.28, 24.9], [-4.42, 10.56, 24.52], [-6.82, 9.1, 23.18], [-8.72, 11.16, 22.95], [-6.2, 12.45, 22.56], [-2.23, 4.13, 33.21], [-4.5, 8.32, 33.05], [-1.83, 7.49, 32.51], [-4.15, 6.02, 31.36], [-1.42, 5.27, 30.93], [-3.64, 9.38, 30.57], [-1.74, 7.51, 29.32], [-3.04, 5.08, 28.94], [-4.99, 7.14, 28.55], [-3.64, 9.38, 27.27], [-4.66, 4.87, 26.9], [-2.22, 6.18, 26.52], [-4.99, 7.13, 25.29], [-2.55, 8.41, 24.88], [-3.57, 3.92, 24.49], [-2.26, 6.19, 23.13], [-4.16, 8.3, 22.93], [-5.4, 5.8, 22.57]], "largest_force_eV_per_A": 0.032}, "notes_on_the_results": {"warnings": ["The joined cell has rearranged, moving an atom of Mg in TmMg by 2.4 Å, and another search could end elsewhere."]}, "run_times": ["structure search with the learned potential PET-MAD and D3 (136 atoms): 189 s on 16 vCPUs (AMD EPYC).", "r²SCAN+rVV10 relaxation of a slab in our DFT code, 5 runs (64 to 136 atoms): 125 to 1,345 s each on 16 vCPUs (AMD EPYC, Intel Xeon).", "r²SCAN+rVV10 single point of a slab in our DFT code, 5 runs (64 to 136 atoms): 65 to 577 s each on 16 vCPUs (AMD EPYC, Intel Xeon)."]}